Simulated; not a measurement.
{"formula": "LiGaSi", "space_group": "F-43m", "property": "effective masses", "method": {"name": "r²SCAN without spin–orbit coupling or phonons, as the bare bands' conductivity masses, averaged over each edge's carriers at 300 K", "program": "The DFT code and BoltzTraP2 26.3.1", "known_error": "In our tests against HSE06 with spin–orbit coupling, r²SCAN's mean masses were 8% off for the electrons of 12 semiconductors and 13% off for the holes of nine, which were mostly too light."}, "notes": ["The distance to the next band is the least at one k-point, among the states within 0.1 eV of the edge.", "Spin–orbit coupling splits a degenerate valence top, and in our tests on nine cubic crystals made the holes' density-of-states mass 1.8 times lighter.", "The remaining notes are on the crystal's structure and ground state.", "A real form can lie above another if it is made at high pressure or temperature. DFT can also misrank two forms, as r²SCAN puts rutile above anatase, and hcp Co above bcc."], "caution": "The crystal's structure or ground state is in some doubt; see the notes after the results.", "values": {"electron_mass_mₑ": 0.3, "electron_density_of_states_mass_mₑ": 0.97, "effective_density_of_conduction_states_at_300_K_per_cm3": 2.4e+19, "conduction_bottom_at": "X", "distance_to_the_next_conduction_band_eV": 0.51, "hole_mass_mₑ": 0.17, "hole_density_of_states_mass_mₑ": 0.89, "effective_density_of_valence_states_at_300_K_per_cm3": 2.1e+19, "valence_top_at": "Γ", "distance_to_the_next_valence_band_eV": 0.0}, "structure": {"cell": {"a": 5.828}, "sites": [["Li", "4a", 0, 0, 0], ["Ga", "4c", 0.25, 0.25, 0.25], ["Si", "4b", 0.5, 0.5, 0.5]], "relaxed_in": "r²SCAN", "starting_structure": "a calculated one from the Materials Project"}, "ground_state": {"method": "r²SCAN", "program": "dft", "energy_above_hull_meV_per_atom": 44, "magnetic_order": "none"}, "notes_on_the_results": {"notes": ["Three bands meet at the valence top.", "The remaining notes are on the crystal's structure and ground state.", "Another structure of this formula, one built by analogy with a form of LiGaGe, in space group P6_3mc, lies 37 meV per atom below the crystal.", "In r²SCAN, a gap as narrow as this crystal's is often half the real one, or less."]}, "run_times": {"this_property": ["r²SCAN single point with band energies, 7 runs (3 atoms, 432 k-points): from 5 s (bands at 45 k-points) to 8 s (bands at 320 k-points) on 4 vCPUs (AMD EPYC), summing to 40 s.", "BoltzTraP2, band interpolation and Boltzmann transport (3 atoms, 4 bands, 674 irreducible k-points): 45 s on 4 vCPUs (AMD EPYC).", "Together these used 5.7 vCPU-minutes."]}}